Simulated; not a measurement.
{"formula": "Hf", "space_group": "P6_3/mmc", "property": "the elastic constants, and the bulk, shear and Young's moduli", "method": {"name": "small strains, starting from the crystal as relaxed in r²SCAN+D4", "program": "our DFT code", "run_in": "r²SCAN+D4", "as_run": ["Our DFT code strained the relaxed crystal, in r²SCAN+D4."], "in_general": "The cell is strained slightly along each independent direction, its atoms are relaxed, and the elastic constants are read from the stresses, in the ground state's own method and magnetic order. The moduli are Hill's means for a dense polycrystal at 0 K. They say how a perfect crystal gives at first, and nothing of when it yields or breaks. Our DFT code, VASP or ABINIT gives the forces and stresses, and our own scripts fit the constants to them. Outside our DFT code they also relax the atoms, and they correct VASP's stress for its cutoff."}, "notes": ["Our DFT code strained the relaxed crystal, in r²SCAN+D4."], "structure": {"cell": {"a": 3.194, "c": 5.041}, "sites": [["Hf", "2c", "1/3", "2/3", 0.25]], "relaxed_in": "r²SCAN+D4", "starting_structure": "a measured one from the Crystallography Open Database"}, "values": {"bulk_modulus_in_GPa": 111, "shear_modulus_in_GPa": 62, "Young's_modulus_in_GPa": 157}, "notes_on_the_results": {"notes": ["Elastic constants in GPa (atoms relaxed under strains of about 2%, x along a and y in the plane of a and b): C₁₁ = 194, C₁₂ = 72.9, C₁₃ = 65.9, C₃₃ = 205, C₄₄ = 61.1.", "A polycrystal, by Hill's mean: bulk modulus 111 GPa, shear modulus 62.3 GPa, Young's modulus 157 GPa, Poisson's ratio 0.26.", "A scan of these strained cells with the program dftd4 found no sharp step in D4."]}, "run_times": {"this_calculation": ["Our DFT code, r²SCAN+D4 relaxation in a fixed cell for the elastic constants, 5 runs (2 atoms, 10,816 k-points): from 5 s (1 step) to 54 s (3 steps) on 16 vCPUs, summing to 2.0 min.", "dftd4, D4 dispersion coefficients under strain (2 atoms): 1 s on 4 vCPUs (AMD EPYC).", "Together these used 32 vCPU-minutes."]}}